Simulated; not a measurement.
{"formula": "Ga2Se5", "space_group": "I4/m", "property": "Seebeck coefficient against doping and temperature", "of": {"carriers": "electrons"}, "method": {"name": "Boltzmann equation at a constant relaxation time, on HSE06's bands with spin–orbit coupling, as our own script fitted them to its levels and r²SCAN's", "program": "The DFT code and BoltzTraP2 26.3.1", "known_error": "In our only tests with gaps over 1 eV in r²SCAN, on three oxides and TiCoSb, whose gaps reach 2.2 eV, it fell short of all 14 measured coefficients, typically by a third."}, "notes": ["BoltzTraP2 interpolated the bands from 615 k-points that symmetry leaves distinct, and misses further points near the edges by about 2 meV.", "Each mass is that of one parabolic band with as many electrons and the same conductivity or Seebeck coefficient.", "The values without an axis are for grains of all orientations side by side.", "While one sign of carrier conducts, the coefficient depends on how the relaxation time changes with energy, and not on its length. The second set of values has scattering in proportion to the density of states, which in doped crystals missed measurements by more, nearly always falling short, and sometimes had the wrong sign.", "Doping only moves the Fermi level in the static crystal's bands, which is crude at 10²¹ per cm³. Phonon drag and polarons are left out, and whether the crystal can be so doped or so heated isn't calculated.", "The remaining notes are on the crystal's structure and ground state.", "The gap in r²SCAN+rVV10 is typically 20 to 30% too narrow, by our tests."], "caution": "The crystal's structure or ground state is in some doubt; see the notes after the results.", "structure": {"cell": {"a": 7.283, "c": 6.425}, "sites": [["Ga", "4d", 0, 0.5, 0.25], ["Se", "2a", 0, 0, 0], ["Se", "8h", 0.1752, 0.3214, 0]], "relaxed_in": "r²SCAN+rVV10", "starting_structure": "a calculated one from the Alexandria database"}, "values": {"net_doping_per_cm3": [1e+18, 1e+19, 1e+20, 1e+21], "seebeck_coefficient_microvolt_per_K": {"300 K": [-480, -290, -148, -53], "600 K": [-626, -429, -246, -97], "900 K": [-695, -497, -304, -132]}, "seebeck_coefficient_with_scattering_by_density_of_states_microvolt_per_K": {"300 K": [-378, -186, -41, -29], "600 K": [-507, -311, -135, -46], "900 K": [-588, -391, -203, -66]}, "seebeck_coefficient_by_axis_microvolt_per_K": {"a": {"300 K": [-478, -289, -147, -56], "600 K": [-627, -431, -248, -102], "900 K": [-699, -501, -308, -137]}, "c": {"300 K": [-486, -296, -150, -44], "600 K": [-621, -424, -238, -81], "900 K": [-681, -483, -289, -112]}}, "conductivity_over_relaxation_time_1e18_per_ohm_m_s": {"300 K": [0.094, 0.91, 7.3, 50], "600 K": [0.065, 0.65, 6.0, 46], "900 K": [0.052, 0.52, 5.0, 41]}, "conductivity_over_relaxation_time_by_axis_1e18_per_ohm_m_s": {"a": {"300 K": [0.11, 1.0, 8.3, 58], "600 K": [0.075, 0.74, 6.9, 54], "900 K": [0.061, 0.61, 5.9, 49]}, "c": {"300 K": [0.066, 0.64, 5.3, 34], "600 K": [0.046, 0.46, 4.3, 30], "900 K": [0.035, 0.35, 3.4, 25]}}, "fermi_level_above_the_conduction_band_bottom_eV": {"300 K": [-0.07, -0.01, 0.07, 0.22], "600 K": [-0.23, -0.11, 0.02, 0.2], "900 K": [-0.42, -0.24, -0.05, 0.17]}, "conductivity_mass_in_electron_masses": {"300 K": [0.3, 0.31, 0.39, 0.57], "600 K": [0.43, 0.44, 0.47, 0.61], "900 K": [0.54, 0.54, 0.56, 0.68]}, "seebeck_mass_in_electron_masses": {"300 K": [0.9, 0.94, 1.3, 1.8], "600 K": [1.4, 1.4, 1.5, 1.7], "900 K": [1.6, 1.6, 1.6, 1.7]}, "highest_power_factor_over_relaxation_time_1e10_W_per_m_K2_s": {"300 K": 19, "600 K": 50, "900 K": 75}, "doping_at_that_power_factor_per_cm3": {"300 K": 4e+20, "600 K": 5e+20, "900 K": 7e+20}, "seebeck_coefficient_at_that_power_factor_microvolt_per_K": {"300 K": -96, "600 K": -144, "900 K": -161}, "with_a_coefficient_of_at_least_100_microvolt_per_K": {"highest_power_factor_over_relaxation_time_1e10_W_per_m_K2_s": {"300 K": 19}, "doping_at_that_power_factor_per_cm3": {"300 K": 3e+20}, "seebeck_coefficient_at_that_power_factor_microvolt_per_K": {"300 K": -101}}, "gap_of_these_bands_eV": 2.26}, "ground_state": {"method": "r²SCAN+rVV10", "program": "dft", "energy_above_hull_meV_per_atom": 39, "magnetic_order": "none"}, "notes_on_the_results": {"notes": ["The bands are r²SCAN's, corrected by a fit to HSE06's own levels at 36 k-points. Near the edges the fit misses a point that is left out of it by about 8 meV, on average.", "The bands have a gap of 2.26 eV, against a gap of 1.87 eV in r²SCAN with spin–orbit coupling.", "Within 0.3 eV of their bottom, the conduction bands have minima at a point near k = (0.27, 0.15, 0) (4 valleys), at the zone-boundary point k = (1, 0, 0) (one valley, 0.05 eV higher) and at the zone-boundary point k = (1, 0, 0) (one valley, 0.16 eV higher). Here k is in the reciprocal axes of the conventional cell. Valleys with a barrier of under 15 meV between them count as one.", "The highest power factor is sought among the dopings of 10¹⁷ to 10²¹ per cm³ that give the coefficient the carriers' own sign, and leave the Fermi level within 0.5 eV of the gap. At 300 K its coefficient is under 100 μV/K in size, so the carriers' own conduction of heat would leave a poor thermoelectric.", "The remaining notes are on the crystal's structure and ground state.", "Another structure of this formula, one from OQMD in space group C2/m, lies 6 meV per atom below the crystal."]}, "run_times": {"this_property": ["r²SCAN single point, 2 runs (7 atoms): 9 s (4×4×4 k-mesh) and 10 s (6×6×6 k-mesh) on 4 vCPUs (AMD EPYC).", "r²SCAN single point with band energies, 3 runs (7 atoms, 4×4×4 k-mesh): from 10 s (bands at 44 k-points) to 13 s (bands at 43 k-points) on 4 vCPUs (AMD EPYC), summing to 34 s.", "r²SCAN+SOC single point with band energies, 8 runs (7 atoms, 4×4×4 k-mesh): from 8 s (bands at 36 k-points) to 54 s (bands at 128 k-points) on 16 vCPUs (AMD EPYC), summing to 2.6 min.", "r²SCAN+SOC single point with band energies (7 atoms, 4×4×4 k-mesh, bands at 6 k-points): 11 s on 4 vCPUs (AMD EPYC).", "Gaussian-process model of a hybrid's correction to the bands, 3 runs: 2 s each on 4 vCPUs (Intel Xeon), summing to 6 s.", "HSE06+SOC single point with band energies, 2 runs (7 atoms, 3×3×3 k-mesh, light settings): 48 s (bands at 12 k-points) and 61 s (bands at 18 k-points) on 16 vCPUs (AMD EPYC).", "BoltzTraP2, band interpolation and Boltzmann transport (7 atoms, 7 bands, 615 irreducible k-points): 15 s on 4 vCPUs (Intel Xeon).", "BoltzTraP2, band interpolation and search for valleys (7 atoms, 7 bands, 615 irreducible k-points): 14 s on 4 vCPUs (Intel Xeon).", "Together these used 78 vCPU-minutes."]}}